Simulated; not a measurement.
{"formula": "KN2SO2F5", "space_group": "P2_1/m", "property": "lattice thermal conductivity", "of": {"temperature_K": 300}, "method": {"name": "harmonic phonons by finite displacements in r²SCAN+rVV10", "program": "Our DFT code for the forces and phonopy 4.13 for the interpolation, with our own scripts for the force constants and sums", "known_error": "In our tests of r²SCAN, 11 of 136 crystals with a measured structure had an imaginary mode, and in 7 crystals whose lowest mode was at 20i to 73i cm⁻¹, VASP's lay within 9 cm⁻¹ of it."}, "notes": ["The remaining notes are on the crystal's structure and ground state.", "The gap in r²SCAN+rVV10 is typically 20 to 30% too narrow, by our tests."], "caution": "Some of these results are doubtful; see the notes after them.", "structure": {"cell": {"a": 5.091, "b": 5.287, "c": 10.544, "beta": 101.68}, "sites": [["K", "2e", 0.0386, 0.25, 0.1545], ["N", "2e", 0.297, 0.25, 0.8305], ["N", "2e", 0.515, 0.25, 0.9227], ["S", "2e", 0.3283, 0.25, 0.6729], ["O", "2e", 0.4705, 0.25, 0.0352], ["O", "2e", 0.7504, 0.25, 0.9053], ["F", "2e", 0.3313, 0.25, 0.5224], ["F", "4f", 0.0993, 0.0368, 0.643], ["F", "4f", 0.4471, 0.5318, 0.3118]], "relaxed_in": "r²SCAN+rVV10", "starting_structure": "a measured one from the Crystallography Open Database"}, "values": {"conductivity_W_per_m_K": null}, "ground_state": {"method": "r²SCAN+rVV10", "program": "our DFT code", "energy_above_hull_meV_per_atom": 296, "magnetic_order": "none"}, "notes_on_the_results": {"notes": ["No conductivity was calculated, since the Boltzmann equation needs every phonon to be real.", "There are imaginary modes at 2 of the 8 wavevectors that were calculated. The lowest calculated mode is 30i cm⁻¹ at Γ. It has 95% of its kinetic energy on F. F moves furthest. So the crystal would distort at 0 K, unless zero-point motion prevents it. Heat can make such a structure stable, which harmonic phonons can't show."]}, "run_times": {"this_property": ["Our DFT code, r²SCAN+rVV10 single point, 174 runs: from 6 s (22 atoms, 64 k-points) to 26 s (44 atoms, 32 k-points) on 16 vCPUs, summing to 51 min.", "Our DFT code, r²SCAN DFPT permittivity and Born charges with their ground state (22 atoms, 36 k-points, further k-points of its own for the field's response): 23 s on 16 vCPUs (AMD EPYC).", "phonopy, phonon spectrum and thermal properties from given force constants (22 atoms): 7 s on 4 vCPUs (AMD EPYC).", "phonopy, phonon density of states from given force constants (22 atoms): 4 s on 4 vCPUs (AMD EPYC).", "Together these used 14 vCPU-hours."]}}